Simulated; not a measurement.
{"formula": "Ti3InO", "space_group": "Imma", "property": "magnetic ground state among collinear orders", "method": {"name": "r²SCAN", "program": "dft", "known_error": "On metals with no moment on V to Ni or in an f shell in our tests, it told rightly whether a magnet has a net moment or is an antiferromagnet in 4 of 7, gave moments to 7 of 18 that have no magnetic order, and made weak magnets' moments several times too large. Its competing phases and elements may have used any of our builds. Put on one zero, their energies agreed within 0.13 meV per atom in nine of ten, but about one magnetic run in fifty ended in another state."}, "notes": ["The moments are spins alone, and a site's is that within a sphere whose radius is about 0.4 of its atom's shortest bond.", "A label such as Ti1 counts that element's sites, in the structure's order.", "r²SCAN can give a metal moments that are too large, or that the real one lacks, and can choose the wrong order."], "caution": "Some of these results are doubtful; see the notes after them.", "structure": {"cell": {"a": 4.026, "b": 4.236, "c": 17.56}, "sites": [["Ti", "4e", 0, 0.25, 0.0626], ["Ti", "4e", 0, 0.25, 0.3021], ["Ti", "4e", 0, 0.25, 0.8086], ["In", "4e", 0, 0.25, 0.567], ["O", "4e", 0, 0.25, 0.1818]], "relaxed_in": "r²SCAN", "starting_structure": "a calculated one from the Alexandria database"}, "values": {"magnetic_order": "antiferromagnetic", "kind_of_order_is_decided_in_this_method": true, "net_moment_μB_per_formula_unit": 0.0, "site_moments_μB": {"Ti1": [0.48, -0.48]}, "list_of_orders": [{"order": "the ground state's order (spins opposed in half of the Ti1–Ti1 pairs at 3.03 Å, none at 4.03 Å and all at 6.88 Å)", "energy_meV_per_magnetic_atom": -6.8}, {"order": "spins opposed in none of the Ti1–Ti1 pairs at 3.03 Å, none at 4.03 Å and all at 6.88 Å", "energy_meV_per_magnetic_atom": -4.3}, {"order": "spins opposed in none of the Ti1–Ti1 pairs at 3.03 Å, all at 4.03 Å and half at 6.88 Å", "energy_meV_per_magnetic_atom": -0.2}, {"order": "parallel spins", "energy_meV_per_magnetic_atom": 0}, {"order": "spins opposed in all of the Ti1–Ti1 pairs at 3.03 Å, none at 4.03 Å and none at 6.88 Å (0.3 μB on Ti)", "energy_meV_per_magnetic_atom": 16.3}]}, "ground_state": {"method": "r²SCAN", "program": "dft", "energy_above_hull_meV_per_atom": 35}, "notes_on_the_results": {"notes": ["By their coarse meshes of k-points, the list's energies can be several meV off.", "Another structure of this formula, one from OQMD in space group Cmcm, lies 9 meV per atom below the crystal.", "Spins are opposed in half of the Ti1–Ti1 pairs at 3.05 Å and in none at 4.03 Å. The spins form (011) layers 1.5 to 2.6 Å apart, two up and two down.", "This is the lowest state found from ten collinear starts. The list's distances and energies, per magnetic atom, are from rougher runs with fewer k-points, on the structure relaxed from parallel spins. With the two compared states relaxed and with the full k-points, this state lies 6.3 meV per magnetic atom below parallel spins. The list leaves out further states, from +1.9 up. The atoms that count as magnetic here are 1/3 of the Ti.", "In its magnetic order, a distortion strains the crystal by up to 0.5% and shifts atoms by up to 0.02 Å, which is averaged out in the structure that is given."]}}